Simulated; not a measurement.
{"material": "amorphous Hf₀.₅Y₀.₅O₁.₀₇N₀.₄₆ on GaN", "family": "amorphous insulators on GaN and silicon carbide", "design": {"channel": "GaN", "host": "Y", "guest": "Hf", "share": 0.5, "nitrogen": 0.3}, "what": "one periodic stack of amorphous Hf₀.₅Y₀.₅O₁.₀₇N₀.₄₆ and GaN(0001), with two interfaces", "formula": "Ga120Hf21Y21H18N141O51", "method": "Quenched from the melt with the learned potential PET-MAD, and partly relaxed in r²SCAN with the channel's inner planes held. The barriers use this stack's line-up, HSE06 edges for the channel, and dielectric-dependent PBE0 edges for the vibrating glass. The channel is two mirrored halves, whose backs are capped with hydrogen and face each other across a gap.", "check_against_measurements": {"summary": "Barriers for holes were compared with 18 photoemission values from three groups, mostly of simple oxides on GaN. A change of insulator within one group's values was 0.63 eV off, against 1.03 eV for predicting no change, but among the metal oxides alone it was hardly better than predicting no change. Barriers for electrons failed the same check (1.6 eV off, no better than no change), and oxynitrides, the interface's own dipole and the other properties are unchecked.", "properties": {"barrier for holes": {"bar": "missed, with an error in a change of 0.63 eV, where 0.5 was allowed and predicting no change gives 1.03", "least_change_taken_as_resolved": "0.65 eV"}}, "failed": {"barrier for electrons": "an error in a change of 1.63 eV, against a bar of 0.50 and 1.60 for predicting no change"}}, "known_limit": "Against 12 measured cases on GaN and SiC, ten of this method's conduction edges were within about 0.8 eV, as often high as low. MgO's was about 3 eV too low, and that of an oxide of Al and Ti 1.5 eV too high. So a change in the barrier for electrons between insulators was no better than predicting none.", "caveats": ["By our own rule, a cell is partly crystallised if its cations' strongest Bragg peak is over half a perfect crystal's. Glassy ones have 0.15 to 0.4 of it, and some lie between.", "The hybrid's gaps of these glasses can miss those of real films by about 2 eV either way. Silica's is 9.9 eV against a measured 8.9 (Afanas'ev and Stesmans, 2000), and MgO's barriers on GaN are 2.3 eV for holes and 0.1 for electrons, against a measured 1.2 and 2.8 (Supardan and colleagues, 2019)."], "against_photoemission": "This very pair wasn't compared. In the check's HfO₂ on GaN, the barrier for holes is 0.31 eV above the median of 2 series of measurements (whose values span 1.3 eV). Nitrogen moves the valence edge, and this design may miss by another amount.", "quench_ps": 13.8, "partly_crystallised": false, "strongest_bragg_peak_of_the_cations": 0.23, "barriers_ev": {"electrons": 1.044, "holes": -0.017}, "r2scan_gap_at_one_k_point_ev": 1.256, "largest_force_left_ev_angstrom": 0.132, "structure_from_learned_potential": {"lattice_angstrom": [[9.567, 5.524, 0.0], [-9.567, 5.524, 0.0], [0.0, 0.0, 45.547]], "sites_fractional": [["Ga", 0.001, 0.4999, 0.6145], ["Ga", 0.1705, 0.8332, 0.6182], ["Ga", 0.0064, 0.0035, 0.6171], ["Ga", 0.168, 0.3329, 0.6143], ["Ga", 0.3349, 0.672, 0.6154], ["Ga", 0.336, 0.1673, 0.6194], ["Ga", 0.5073, 0.5036, 0.6161], ["Ga", 0.6687, 0.8371, 0.6068], ["Ga", 0.5013, 0.003, 0.6166], ["Ga", 0.6706, 0.3327, 0.6165], ["Ga", 0.8405, 0.6727, 0.6133], ["Ga", 0.8372, 0.167, 0.6151], ["N", 0.1686, 0.6679, 0.6014], ["N", 0.3349, 0.0008, 0.6026], ["N", 0.1713, 0.1683, 0.6019], ["N", 0.3393, 0.5038, 0.6033], ["N", 0.5018, 0.8367, 0.6009], ["N", 0.5029, 0.3358, 0.6031], ["N", 0.6698, 0.6692, 0.6014], ["N", 0.839, 0.0005, 0.6011], ["N", 0.6697, 0.1659, 0.6018], ["N", 0.8328, 0.5016, 0.6013], ["N", 0.0072, 0.8389, 0.6017], ["N", 0.0017, 0.3338, 0.601], ["Ga", 0.1665, 0.6675, 0.5589], ["Ga", 0.3329, 0.0002, 0.5599], ["Ga", 0.1681, 0.1665, 0.5593], ["Ga", 0.3341, 0.5005, 0.5593], ["Ga", 0.4979, 0.8341, 0.5577], ["Ga", 0.4996, 0.3324, 0.5598], ["Ga", 0.6667, 0.6647, 0.5576], ["Ga", 0.8369, 0.0025, 0.5578], ["Ga", 0.6666, 0.1664, 0.5591], ["Ga", 0.8328, 0.4992, 0.5586], ["Ga", 0.0024, 0.8352, 0.5591], ["Ga", 0.0003, 0.3337, 0.5585], ["N", 0.0, 0.5, 0.5449], ["N", 0.1667, 0.8333, 0.5449], ["N", 0.0, 0.0, 0.5449], ["N", 0.1667, 0.3333, 0.5449], ["N", 0.3333, 0.6667, 0.5449], ["N", 0.3333, 0.1667, 0.5449], ["N", 0.5, 0.5, 0.5449], ["N", 0.6667, 0.8333, 0.5449], ["N", 0.5, 0.0, 0.5449], ["N", 0.6667, 0.3333, 0.5449], ["N", 0.8333, 0.6667, 0.5449], ["N", 0.8333, 0.1667, 0.5449], ["Ga", 0.0, 0.5, 0.502], ["Ga", 0.1667, 0.8333, 0.502], ["Ga", 0.0, 0.0, 0.502], ["Ga", 0.1667, 0.3333, 0.502], ["Ga", 0.3333, 0.6667, 0.502], ["Ga", 0.3333, 0.1667, 0.502], ["Ga", 0.5, 0.5, 0.502], ["Ga", 0.6667, 0.8333, 0.502], ["Ga", 0.5, 0.0, 0.502], ["Ga", 0.6667, 0.3333, 0.502], ["Ga", 0.8333, 0.6667, 0.502], ["Ga", 0.8333, 0.1667, 0.502], ["N", 0.1667, 0.6667, 0.4879], ["N", 0.3333, 1.0, 0.4879], ["N", 0.1667, 0.1667, 0.4879], ["N", 0.3333, 0.5, 0.4879], ["N", 0.5, 0.8333, 0.4879], ["N", 0.5, 0.3333, 0.4879], ["N", 0.6667, 0.6667, 0.4879], ["N", 0.8333, 1.0, 0.4879], ["N", 0.6667, 0.1667, 0.4879], ["N", 0.8333, 0.5, 0.4879], ["N", 0.0, 0.8333, 0.4879], ["N", 1.0, 0.3333, 0.4879], ["Ga", 0.1667, 0.6667, 0.445], ["Ga", 0.3333, 1.0, 0.445], ["Ga", 0.1667, 0.1667, 0.445], ["Ga", 0.3333, 0.5, 0.445], ["Ga", 0.5, 0.8333, 0.445], ["Ga", 0.5, 0.3333, 0.445], ["Ga", 0.6667, 0.6667, 0.445], ["Ga", 0.8333, 1.0, 0.445], ["Ga", 0.6667, 0.1667, 0.445], ["Ga", 0.8333, 0.5, 0.445], ["Ga", 0.0, 0.8333, 0.445], ["Ga", 1.0, 0.3333, 0.445], ["N", 0.0, 0.5, 0.4309], ["N", 0.1667, 0.8333, 0.4309], ["N", 0.0, 0.0, 0.4309], ["N", 0.1667, 0.3333, 0.4309], ["N", 0.3333, 0.6667, 0.4309], ["N", 0.3333, 0.1667, 0.4309], ["N", 0.5, 0.5, 0.4309], ["N", 0.6667, 0.8333, 0.4309], ["N", 0.5, 0.0, 0.4309], ["N", 0.6667, 0.3333, 0.4309], ["N", 0.8333, 0.6667, 0.4309], ["N", 0.8333, 0.1667, 0.4309], ["Ga", 0.0, 0.5, 0.3879], ["Ga", 0.1667, 0.8333, 0.3879], ["Ga", 0.0, 0.0, 0.3879], ["Ga", 0.1667, 0.3333, 0.3879], ["Ga", 0.3333, 0.6667, 0.3879], ["Ga", 0.3333, 0.1667, 0.3879], ["Ga", 0.5, 0.5, 0.3879], ["Ga", 0.6667, 0.8333, 0.3879], ["Ga", 0.5, 0.0, 0.3879], ["Ga", 0.6667, 0.3333, 0.3879], ["Ga", 0.8333, 0.6667, 0.3879], ["Ga", 0.8333, 0.1667, 0.3879], ["N", 0.1667, 0.6667, 0.3739], ["N", 0.3333, 1.0, 0.3739], ["N", 0.1667, 0.1667, 0.3739], ["N", 0.3333, 0.5, 0.3739], ["N", 0.5, 0.8333, 0.3739], ["N", 0.5, 0.3333, 0.3739], ["N", 0.6667, 0.6667, 0.3739], ["N", 0.8333, 1.0, 0.3739], ["N", 0.6667, 0.1667, 0.3739], ["N", 0.8333, 0.5, 0.3739], ["N", 0.0, 0.8333, 0.3739], ["N", 1.0, 0.3333, 0.3739], ["H", 0.3333, 1.0, 0.3515], ["H", 0.1667, 0.1667, 0.3515], ["H", 0.3333, 0.5, 0.3515], ["H", 0.5, 0.8333, 0.3515], ["H", 0.6667, 0.6667, 0.3515], ["H", 0.6667, 0.1667, 0.3515], ["H", 0.8333, 0.5, 0.3515], ["H", 0.0, 0.8333, 0.3515], ["H", 1.0, 0.3333, 0.3515], ["Ga", 0.9966, 0.5013, 0.9973], ["Ga", 0.1666, 0.8343, 0.0001], ["Ga", 0.0034, 0.0015, 0.9966], ["Ga", 0.1675, 0.3324, 0.9987], ["Ga", 0.3276, 0.6647, 0.0036], ["Ga", 0.3404, 0.1704, 0.996], ["Ga", 0.4997, 0.4997, 0.0016], ["Ga", 0.6684, 0.8307, 0.0004], ["Ga", 0.4967, 0.9928, 0.0012], ["Ga", 0.6671, 0.3335, 0.9963], ["Ga", 0.8361, 0.67, 0.9989], ["Ga", 0.8323, 0.166, 0.0079], ["N", 0.16, 0.6652, 0.0149], ["N", 0.3342, 0.0013, 0.0135], ["N", 0.1698, 0.1672, 0.0121], ["N", 0.3299, 0.4971, 0.0146], ["N", 0.5017, 0.83, 0.0147], ["N", 0.5025, 0.3323, 0.0137], ["N", 0.6686, 0.667, 0.0145], ["N", 0.8354, 0.9994, 0.0137], ["N", 0.6641, 0.1653, 0.0137], ["N", 0.8311, 0.4989, 0.013], ["N", 0.0006, 0.8371, 0.0139], ["N", 0.0008, 0.3348, 0.0131], ["Ga", 0.1648, 0.6668, 0.0573], ["Ga", 0.3326, 0.0006, 0.0565], ["Ga", 0.1677, 0.1664, 0.0556], ["Ga", 0.3331, 0.499, 0.0574], ["Ga", 0.5008, 0.8332, 0.0576], ["Ga", 0.5002, 0.3322, 0.0563], ["Ga", 0.6674, 0.6663, 0.0571], ["Ga", 0.8343, 0.998, 0.0576], ["Ga", 0.6645, 0.1674, 0.0576], ["Ga", 0.8327, 0.4997, 0.056], ["Ga", 1.0, 0.8338, 0.0565], ["Ga", 0.0027, 0.3363, 0.0574], ["N", 0.0, 0.5, 0.0711], ["N", 0.1667, 0.8333, 0.0711], ["N", 0.0, 0.0, 0.0711], ["N", 0.1667, 0.3333, 0.0711], ["N", 0.3333, 0.6667, 0.0711], ["N", 0.3333, 0.1667, 0.0711], ["N", 0.5, 0.5, 0.0711], ["N", 0.6667, 0.8333, 0.0711], ["N", 0.5, 0.0, 0.0711], ["N", 0.6667, 0.3333, 0.0711], ["N", 0.8333, 0.6667, 0.0711], ["N", 0.8333, 0.1667, 0.0711], ["Ga", 0.0, 0.5, 0.114], ["Ga", 0.1667, 0.8333, 0.114], ["Ga", 0.0, 0.0, 0.114], ["Ga", 0.1667, 0.3333, 0.114], ["Ga", 0.3333, 0.6667, 0.114], ["Ga", 0.3333, 0.1667, 0.114], ["Ga", 0.5, 0.5, 0.114], ["Ga", 0.6667, 0.8333, 0.114], ["Ga", 0.5, 0.0, 0.114], ["Ga", 0.6667, 0.3333, 0.114], ["Ga", 0.8333, 0.6667, 0.114], ["Ga", 0.8333, 0.1667, 0.114], ["N", 0.1667, 0.6667, 0.1281], ["N", 0.3333, 1.0, 0.1281], ["N", 0.1667, 0.1667, 0.1281], ["N", 0.3333, 0.5, 0.1281], ["N", 0.5, 0.8333, 0.1281], ["N", 0.5, 0.3333, 0.1281], ["N", 0.6667, 0.6667, 0.1281], ["N", 0.8333, 1.0, 0.1281], ["N", 0.6667, 0.1667, 0.1281], ["N", 0.8333, 0.5, 0.1281], ["N", 0.0, 0.8333, 0.1281], ["N", 1.0, 0.3333, 0.1281], ["Ga", 0.1667, 0.6667, 0.1711], ["Ga", 0.3333, 1.0, 0.1711], ["Ga", 0.1667, 0.1667, 0.1711], ["Ga", 0.3333, 0.5, 0.1711], ["Ga", 0.5, 0.8333, 0.1711], ["Ga", 0.5, 0.3333, 0.1711], ["Ga", 0.6667, 0.6667, 0.1711], ["Ga", 0.8333, 1.0, 0.1711], ["Ga", 0.6667, 0.1667, 0.1711], ["Ga", 0.8333, 0.5, 0.1711], ["Ga", 0.0, 0.8333, 0.1711], ["Ga", 1.0, 0.3333, 0.1711], ["N", 0.0, 0.5, 0.1851], ["N", 0.1667, 0.8333, 0.1851], ["N", 0.0, 0.0, 0.1851], ["N", 0.1667, 0.3333, 0.1851], ["N", 0.3333, 0.6667, 0.1851], ["N", 0.3333, 0.1667, 0.1851], ["N", 0.5, 0.5, 0.1851], ["N", 0.6667, 0.8333, 0.1851], ["N", 0.5, 0.0, 0.1851], ["N", 0.6667, 0.3333, 0.1851], ["N", 0.8333, 0.6667, 0.1851], ["N", 0.8333, 0.1667, 0.1851], ["Ga", 0.0, 0.5, 0.2281], ["Ga", 0.1667, 0.8333, 0.2281], ["Ga", 0.0, 0.0, 0.2281], ["Ga", 0.1667, 0.3333, 0.2281], ["Ga", 0.3333, 0.6667, 0.2281], ["Ga", 0.3333, 0.1667, 0.2281], ["Ga", 0.5, 0.5, 0.2281], ["Ga", 0.6667, 0.8333, 0.2281], ["Ga", 0.5, 0.0, 0.2281], ["Ga", 0.6667, 0.3333, 0.2281], ["Ga", 0.8333, 0.6667, 0.2281], ["Ga", 0.8333, 0.1667, 0.2281], ["N", 0.1667, 0.6667, 0.2421], ["N", 0.3333, 1.0, 0.2421], ["N", 0.1667, 0.1667, 0.2421], ["N", 0.3333, 0.5, 0.2421], ["N", 0.5, 0.8333, 0.2421], ["N", 0.5, 0.3333, 0.2421], ["N", 0.6667, 0.6667, 0.2421], ["N", 0.8333, 1.0, 0.2421], ["N", 0.6667, 0.1667, 0.2421], ["N", 0.8333, 0.5, 0.2421], ["N", 0.0, 0.8333, 0.2421], ["N", 1.0, 0.3333, 0.2421], ["H", 0.3333, 1.0, 0.2645], ["H", 0.1667, 0.1667, 0.2645], ["H", 0.3333, 0.5, 0.2645], ["H", 0.5, 0.8333, 0.2645], ["H", 0.6667, 0.6667, 0.2645], ["H", 0.6667, 0.1667, 0.2645], ["H", 0.8333, 0.5, 0.2645], ["H", 0.0, 0.8333, 0.2645], ["H", 1.0, 0.3333, 0.2645], ["N", 0.1604, 0.6657, 0.9038], ["Hf", 0.6375, 0.9245, 0.7502], ["Y", 0.4394, 0.0841, 0.7487], ["O", 0.162, 0.3409, 0.9565], ["Y", 0.0602, 0.6992, 0.808], ["O", 0.5406, 0.5382, 0.6592], ["Hf", 0.8329, 0.8388, 0.9329], ["N", 0.2807, 0.9371, 0.714], ["O", 0.1609, 0.3389, 0.655], ["O", 0.5775, 0.7566, 0.7757], ["N", 0.3647, 0.5623, 0.9145], ["O", 0.8473, 0.1459, 0.6547], ["O", 0.4974, 0.502, 0.9616], ["Hf", 0.0169, 0.1955, 0.6821], ["Y", 0.4888, 0.7818, 0.9361], ["O", 0.353, 0.009, 0.9038], ["N", 0.3343, 0.1628, 0.6605], ["N", 0.3904, 0.0969, 0.8072], ["Hf", 0.0098, 0.6762, 0.9349], ["N", 0.069, 0.1654, 0.7692], ["O", 0.1712, 0.1883, 0.8995], ["Y", 0.8646, 0.0293, 0.8108], ["N", 0.6293, 0.5321, 0.7707], ["Hf", 0.5133, 0.1263, 0.9365], ["O", 0.0023, 0.4065, 0.7639], ["N", 0.1233, 0.1212, 0.7114], ["O", 0.6266, 0.7324, 0.7164], ["O", 0.3391, 0.6736, 0.7123], ["O", 0.1504, 0.3796, 0.7119], ["Y", 0.6629, 0.5077, 0.9363], ["O", 0.9821, 0.5045, 0.654], ["O", 0.86, 0.8708, 0.7797], ["Hf", 0.9234, 0.2118, 0.7493], ["O", 0.0327, 0.3613, 0.9044], ["O", 0.1353, 0.9368, 0.7686], ["O", 0.736, 0.8355, 0.8347], ["O", 0.554, 0.9634, 0.7128], ["Y", 0.9097, 0.8563, 0.866], ["O", 0.481, 0.9387, 0.7705], ["Hf", 0.6849, 0.006, 0.8793], ["O", 0.0682, 0.0305, 0.8347], ["N", 0.1608, 0.8193, 0.66], ["Hf", 0.3727, 0.8482, 0.6871], ["O", 0.5819, 0.5287, 0.833], ["O", 0.2789, 0.2824, 0.8188], ["O", 0.4266, 0.4321, 0.7141], ["O", 0.3116, 0.6701, 0.9637], ["O", 0.5206, 0.4184, 0.895], ["O", 0.0192, 0.0258, 0.6576], ["Hf", 0.1819, 0.5471, 0.7407], ["O", 0.8346, 0.0029, 0.7271], ["Y", 0.3287, 0.5145, 0.6803], ["Y", 0.8318, 0.3451, 0.9211], ["Y", 0.6878, 0.1559, 0.6841], ["N", 0.2484, 0.4591, 0.8528], ["Y", 0.8202, 0.2942, 0.8186], ["O", 0.4962, 0.9712, 0.9605], ["Y", 0.4766, 0.5973, 0.8732], ["N", 0.3619, 0.1771, 0.9542], ["O", 0.7177, 0.6927, 0.8965], ["O", 0.1579, 0.8371, 0.9592], ["O", 0.6877, 0.0732, 0.8369], ["O", 0.506, 0.9877, 0.6568], ["Hf", 0.9854, 0.6493, 0.6771], ["O", 0.7514, 0.5361, 0.7023], ["O", 0.2035, 0.7047, 0.7672], ["N", 0.6686, 0.1304, 0.9084], ["Y", 0.5166, 0.3262, 0.6852], ["Hf", 0.1761, 0.0044, 0.6821], ["O", 0.6899, 0.3313, 0.79], ["Y", 0.5065, 0.3483, 0.8023], ["Hf", 0.1621, 0.2509, 0.857], ["Hf", 0.7071, 0.6669, 0.6858], ["O", 0.0395, 0.503, 0.819], ["O", 0.254, 0.8092, 0.8396], ["Hf", 0.242, 0.2868, 0.7398], ["O", 0.6775, 0.8309, 0.9587], ["N", 0.8452, 0.6865, 0.9573], ["Hf", 0.9784, 0.9656, 0.7435], ["O", 0.0577, 0.6095, 0.7144], ["N", 0.9923, 0.0084, 0.9548], ["Y", 0.7691, 0.4626, 0.7505], ["N", 0.7651, 0.1009, 0.7758], ["O", 0.8857, 0.2431, 0.7074], ["N", 0.4905, 0.8288, 0.8816], ["N", 0.303, 0.4818, 0.7632], ["Y", 0.174, 0.4166, 0.8044], ["O", 0.9779, 0.821, 0.7121], ["O", 0.6633, 0.3093, 0.6562], ["Y", 0.1807, 0.009, 0.9312], ["Hf", 0.5118, 0.5911, 0.7495], ["Y", 0.7281, 0.5112, 0.8667], ["Hf", 0.3089, 0.8343, 0.8825], ["Y", 0.3488, 0.357, 0.9295], ["O", 0.3525, 0.693, 0.6555], ["Hf", 0.2097, 0.0901, 0.8001], ["O", 0.8492, 0.7033, 0.6542], ["O", 0.0051, 0.834, 0.9068], ["O", 0.8446, 0.5351, 0.9076], ["Y", 0.9891, 0.1645, 0.9257], ["Y", 0.4662, 0.9557, 0.8167], ["O", 0.3595, 0.2294, 0.7624], ["Hf", 0.1142, 0.7835, 0.7403], ["O", 0.938, 0.6572, 0.7665], ["O", 0.8272, 0.3817, 0.861], ["N", 0.9995, 0.5037, 0.9556], ["N", 0.8778, 0.6813, 0.833], ["Hf", 0.1836, 0.5229, 0.9349], ["N", 0.8472, 0.9873, 0.8963], ["O", 0.9977, 0.2388, 0.8331], ["Hf", 0.735, 0.6917, 0.8058], ["N", 0.6684, 0.3162, 0.9544], ["O", 0.5989, 0.2484, 0.7199], ["Y", 0.071, 0.4991, 0.8671]]}, "structure_after_r2scan": {"lattice_angstrom": [[9.567, 5.524, 0.0], [-9.567, 5.524, 0.0], [0.0, 0.0, 45.547]], "sites_fractional": [["Ga", 0.0007, 0.4988, 0.614], ["Ga", 0.1674, 0.8322, 0.6183], ["Ga", 0.0032, 0.0035, 0.6169], ["Ga", 0.1665, 0.3329, 0.6148], ["Ga", 0.3332, 0.6714, 0.6154], ["Ga", 0.3343, 0.1674, 0.6203], ["Ga", 0.5041, 0.5044, 0.618], ["Ga", 0.6672, 0.8363, 0.6077], ["Ga", 0.4984, 0.0018, 0.6165], ["Ga", 0.6686, 0.3339, 0.617], ["Ga", 0.8361, 0.671, 0.6142], ["Ga", 0.8339, 0.1664, 0.6153], ["N", 0.167, 0.6679, 0.6012], ["N", 0.3322, 0.0005, 0.6028], ["N", 0.1695, 0.168, 0.6021], ["N", 0.3366, 0.5035, 0.603], ["N", 0.5007, 0.8365, 0.601], ["N", 0.501, 0.3363, 0.6035], ["N", 0.6676, 0.6684, 0.6016], ["N", 0.8365, 0.0006, 0.6011], ["N", 0.667, 0.1665, 0.602], ["N", 0.8326, 0.5018, 0.6016], ["N", 0.0031, 0.8374, 0.6021], ["N", 0.9996, 0.332, 0.6009], ["Ga", 0.1665, 0.6677, 0.5589], ["Ga", 0.3323, 0.0004, 0.5601], ["Ga", 0.1681, 0.1667, 0.5596], ["Ga", 0.334, 0.5003, 0.5596], ["Ga", 0.498, 0.8341, 0.558], ["Ga", 0.4992, 0.3327, 0.5603], ["Ga", 0.6663, 0.6645, 0.5581], ["Ga", 0.8363, 0.0022, 0.558], ["Ga", 0.6662, 0.1667, 0.5593], ["Ga", 0.8326, 0.4993, 0.559], ["Ga", 0.0017, 0.8347, 0.5594], ["Ga", 0.0002, 0.3334, 0.5586], ["N", 0.0, 0.5, 0.5449], ["N", 0.1667, 0.8333, 0.5449], ["N", 0.0, 0.0, 0.5449], ["N", 0.1667, 0.3333, 0.5449], ["N", 0.3333, 0.6667, 0.5449], ["N", 0.3333, 0.1667, 0.5449], ["N", 0.5, 0.5, 0.5449], ["N", 0.6667, 0.8333, 0.5449], ["N", 0.5, 0.0, 0.5449], ["N", 0.6667, 0.3333, 0.5449], ["N", 0.8333, 0.6667, 0.5449], ["N", 0.8333, 0.1667, 0.5449], ["Ga", 0.0, 0.5, 0.502], ["Ga", 0.1667, 0.8333, 0.502], ["Ga", 0.0, 0.0, 0.502], ["Ga", 0.1667, 0.3333, 0.502], ["Ga", 0.3333, 0.6667, 0.502], ["Ga", 0.3333, 0.1667, 0.502], ["Ga", 0.5, 0.5, 0.502], ["Ga", 0.6667, 0.8333, 0.502], ["Ga", 0.5, 0.0, 0.502], ["Ga", 0.6667, 0.3333, 0.502], ["Ga", 0.8333, 0.6667, 0.502], ["Ga", 0.8333, 0.1667, 0.502], ["N", 0.1667, 0.6667, 0.4879], ["N", 0.3333, 1.0, 0.4879], ["N", 0.1667, 0.1667, 0.4879], ["N", 0.3333, 0.5, 0.4879], ["N", 0.5, 0.8333, 0.4879], ["N", 0.5, 0.3333, 0.4879], ["N", 0.6667, 0.6667, 0.4879], ["N", 0.8333, 1.0, 0.4879], ["N", 0.6667, 0.1667, 0.4879], ["N", 0.8333, 0.5, 0.4879], ["N", 0.0, 0.8333, 0.4879], ["N", 1.0, 0.3333, 0.4879], ["Ga", 0.1667, 0.6667, 0.445], ["Ga", 0.3333, 1.0, 0.445], ["Ga", 0.1667, 0.1667, 0.445], ["Ga", 0.3333, 0.5, 0.445], ["Ga", 0.5, 0.8333, 0.445], ["Ga", 0.5, 0.3333, 0.445], ["Ga", 0.6667, 0.6667, 0.445], ["Ga", 0.8333, 1.0, 0.445], ["Ga", 0.6667, 0.1667, 0.445], ["Ga", 0.8333, 0.5, 0.445], ["Ga", 0.0, 0.8333, 0.445], ["Ga", 1.0, 0.3333, 0.445], ["N", 0.0, 0.5, 0.4309], ["N", 0.1667, 0.8333, 0.4309], ["N", 0.0, 0.0, 0.4309], ["N", 0.1667, 0.3333, 0.4309], ["N", 0.3333, 0.6667, 0.4309], ["N", 0.3333, 0.1667, 0.4309], ["N", 0.5, 0.5, 0.4309], ["N", 0.6667, 0.8333, 0.4309], ["N", 0.5, 0.0, 0.4309], ["N", 0.6667, 0.3333, 0.4309], ["N", 0.8333, 0.6667, 0.4309], ["N", 0.8333, 0.1667, 0.4309], ["Ga", 0.0, 0.5, 0.3879], ["Ga", 0.1667, 0.8333, 0.3879], ["Ga", 0.0, 0.0, 0.3879], ["Ga", 0.1667, 0.3333, 0.3879], ["Ga", 0.3333, 0.6667, 0.3879], ["Ga", 0.3333, 0.1667, 0.3879], ["Ga", 0.5, 0.5, 0.3879], ["Ga", 0.6667, 0.8333, 0.3879], ["Ga", 0.5, 0.0, 0.3879], ["Ga", 0.6667, 0.3333, 0.3879], ["Ga", 0.8333, 0.6667, 0.3879], ["Ga", 0.8333, 0.1667, 0.3879], ["N", 0.1667, 0.6667, 0.3739], ["N", 0.3333, 1.0, 0.3739], ["N", 0.1667, 0.1667, 0.3739], ["N", 0.3333, 0.5, 0.3739], ["N", 0.5, 0.8333, 0.3739], ["N", 0.5, 0.3333, 0.3739], ["N", 0.6667, 0.6667, 0.3739], ["N", 0.8333, 1.0, 0.3739], ["N", 0.6667, 0.1667, 0.3739], ["N", 0.8333, 0.5, 0.3739], ["N", 0.0, 0.8333, 0.3739], ["N", 1.0, 0.3333, 0.3739], ["H", 0.3333, 1.0, 0.3515], ["H", 0.1667, 0.1667, 0.3515], ["H", 0.3333, 0.5, 0.3515], ["H", 0.5, 0.8333, 0.3515], ["H", 0.6667, 0.6667, 0.3515], ["H", 0.6667, 0.1667, 0.3515], ["H", 0.8333, 0.5, 0.3515], ["H", 0.0, 0.8333, 0.3515], ["H", 1.0, 0.3333, 0.3515], ["Ga", 0.9962, 0.5012, 0.9972], ["Ga", 0.1659, 0.834, 0.0003], ["Ga", 0.0024, 0.0006, 0.9967], ["Ga", 0.1672, 0.3315, 0.9987], ["Ga", 0.3269, 0.6637, 0.0034], ["Ga", 0.3397, 0.169, 0.9964], ["Ga", 0.4987, 0.4979, 0.002], ["Ga", 0.667, 0.8294, 0.0006], ["Ga", 0.4959, 0.9922, 0.0017], ["Ga", 0.6662, 0.3324, 0.9967], ["Ga", 0.8356, 0.6694, 0.9992], ["Ga", 0.8316, 0.1655, 0.0079], ["N", 0.1603, 0.6653, 0.0149], ["N", 0.3333, 0.9999, 0.014], ["N", 0.1691, 0.1666, 0.0124], ["N", 0.3293, 0.4965, 0.0148], ["N", 0.5007, 0.8289, 0.0149], ["N", 0.502, 0.3313, 0.0142], ["N", 0.6675, 0.6661, 0.0147], ["N", 0.8338, 0.9983, 0.0138], ["N", 0.6633, 0.1641, 0.0141], ["N", 0.8308, 0.4982, 0.0133], ["N", 0.0004, 0.8368, 0.0142], ["N", 0.0006, 0.3342, 0.0132], ["Ga", 0.1646, 0.6668, 0.0571], ["Ga", 0.3322, 0.0004, 0.0565], ["Ga", 0.1676, 0.1663, 0.0555], ["Ga", 0.3328, 0.4989, 0.0573], ["Ga", 0.5005, 0.8329, 0.0575], ["Ga", 0.5, 0.332, 0.0564], ["Ga", 0.6673, 0.6661, 0.0571], ["Ga", 0.8342, 0.9978, 0.0574], ["Ga", 0.6643, 0.1673, 0.0575], ["Ga", 0.8327, 0.4997, 0.0559], ["Ga", 0.9999, 0.8337, 0.0564], ["Ga", 0.0028, 0.3364, 0.0571], ["N", 0.0, 0.5, 0.0711], ["N", 0.1667, 0.8333, 0.0711], ["N", 0.0, 0.0, 0.0711], ["N", 0.1667, 0.3333, 0.0711], ["N", 0.3333, 0.6667, 0.0711], ["N", 0.3333, 0.1667, 0.0711], ["N", 0.5, 0.5, 0.0711], ["N", 0.6667, 0.8333, 0.0711], ["N", 0.5, 0.0, 0.0711], ["N", 0.6667, 0.3333, 0.0711], ["N", 0.8333, 0.6667, 0.0711], ["N", 0.8333, 0.1667, 0.0711], ["Ga", 0.0, 0.5, 0.114], ["Ga", 0.1667, 0.8333, 0.114], ["Ga", 0.0, 0.0, 0.114], ["Ga", 0.1667, 0.3333, 0.114], ["Ga", 0.3333, 0.6667, 0.114], ["Ga", 0.3333, 0.1667, 0.114], ["Ga", 0.5, 0.5, 0.114], ["Ga", 0.6667, 0.8333, 0.114], ["Ga", 0.5, 0.0, 0.114], ["Ga", 0.6667, 0.3333, 0.114], ["Ga", 0.8333, 0.6667, 0.114], ["Ga", 0.8333, 0.1667, 0.114], ["N", 0.1667, 0.6667, 0.1281], ["N", 0.3333, 1.0, 0.1281], ["N", 0.1667, 0.1667, 0.1281], ["N", 0.3333, 0.5, 0.1281], ["N", 0.5, 0.8333, 0.1281], ["N", 0.5, 0.3333, 0.1281], ["N", 0.6667, 0.6667, 0.1281], ["N", 0.8333, 1.0, 0.1281], ["N", 0.6667, 0.1667, 0.1281], ["N", 0.8333, 0.5, 0.1281], ["N", 0.0, 0.8333, 0.1281], ["N", 1.0, 0.3333, 0.1281], ["Ga", 0.1667, 0.6667, 0.1711], ["Ga", 0.3333, 1.0, 0.1711], ["Ga", 0.1667, 0.1667, 0.1711], ["Ga", 0.3333, 0.5, 0.1711], ["Ga", 0.5, 0.8333, 0.1711], ["Ga", 0.5, 0.3333, 0.1711], ["Ga", 0.6667, 0.6667, 0.1711], ["Ga", 0.8333, 1.0, 0.1711], ["Ga", 0.6667, 0.1667, 0.1711], ["Ga", 0.8333, 0.5, 0.1711], ["Ga", 0.0, 0.8333, 0.1711], ["Ga", 1.0, 0.3333, 0.1711], ["N", 0.0, 0.5, 0.1851], ["N", 0.1667, 0.8333, 0.1851], ["N", 0.0, 0.0, 0.1851], ["N", 0.1667, 0.3333, 0.1851], ["N", 0.3333, 0.6667, 0.1851], ["N", 0.3333, 0.1667, 0.1851], ["N", 0.5, 0.5, 0.1851], ["N", 0.6667, 0.8333, 0.1851], ["N", 0.5, 0.0, 0.1851], ["N", 0.6667, 0.3333, 0.1851], ["N", 0.8333, 0.6667, 0.1851], ["N", 0.8333, 0.1667, 0.1851], ["Ga", 0.0, 0.5, 0.2281], ["Ga", 0.1667, 0.8333, 0.2281], ["Ga", 0.0, 0.0, 0.2281], ["Ga", 0.1667, 0.3333, 0.2281], ["Ga", 0.3333, 0.6667, 0.2281], ["Ga", 0.3333, 0.1667, 0.2281], ["Ga", 0.5, 0.5, 0.2281], ["Ga", 0.6667, 0.8333, 0.2281], ["Ga", 0.5, 0.0, 0.2281], ["Ga", 0.6667, 0.3333, 0.2281], ["Ga", 0.8333, 0.6667, 0.2281], ["Ga", 0.8333, 0.1667, 0.2281], ["N", 0.1667, 0.6667, 0.2421], ["N", 0.3333, 1.0, 0.2421], ["N", 0.1667, 0.1667, 0.2421], ["N", 0.3333, 0.5, 0.2421], ["N", 0.5, 0.8333, 0.2421], ["N", 0.5, 0.3333, 0.2421], ["N", 0.6667, 0.6667, 0.2421], ["N", 0.8333, 1.0, 0.2421], ["N", 0.6667, 0.1667, 0.2421], ["N", 0.8333, 0.5, 0.2421], ["N", 0.0, 0.8333, 0.2421], ["N", 1.0, 0.3333, 0.2421], ["H", 0.3333, 1.0, 0.2645], ["H", 0.1667, 0.1667, 0.2645], ["H", 0.3333, 0.5, 0.2645], ["H", 0.5, 0.8333, 0.2645], ["H", 0.6667, 0.6667, 0.2645], ["H", 0.6667, 0.1667, 0.2645], ["H", 0.8333, 0.5, 0.2645], ["H", 0.0, 0.8333, 0.2645], ["H", 1.0, 0.3333, 0.2645], ["N", 0.1631, 0.6664, 0.9041], ["Hf", 0.6117, 0.9191, 0.7496], ["Y", 0.4193, 0.079, 0.7457], ["O", 0.1605, 0.3383, 0.957], ["Y", 0.0573, 0.6955, 0.8087], ["O", 0.5235, 0.5336, 0.6589], ["Hf", 0.8285, 0.835, 0.9332], ["N", 0.2499, 0.9251, 0.7141], ["O", 0.1583, 0.3386, 0.6553], ["O", 0.552, 0.7534, 0.7747], ["N", 0.3647, 0.5565, 0.9149], ["O", 0.8356, 0.1434, 0.6549], ["O", 0.4944, 0.4934, 0.9623], ["Hf", 0.0072, 0.1991, 0.6819], ["Y", 0.4856, 0.778, 0.9357], ["O", 0.3503, 0.0047, 0.9042], ["N", 0.3303, 0.1651, 0.6616], ["N", 0.3726, 0.091, 0.8102], ["Hf", 0.0091, 0.6746, 0.9348], ["N", 0.0456, 0.1635, 0.7699], ["O", 0.1667, 0.1848, 0.8994], ["Y", 0.8446, 0.0202, 0.8116], ["N", 0.6108, 0.5265, 0.7715], ["Hf", 0.5111, 0.1228, 0.9367], ["O", 0.9777, 0.402, 0.7638], ["N", 0.1047, 0.117, 0.7114], ["O", 0.5976, 0.7199, 0.715], ["O", 0.3113, 0.6716, 0.7115], ["O", 0.135, 0.3777, 0.7112], ["Y", 0.6614, 0.5058, 0.9366], ["O", 0.991, 0.4973, 0.6539], ["O", 0.8412, 0.8653, 0.7802], ["Hf", 0.8979, 0.2064, 0.7498], ["O", 0.0301, 0.3597, 0.9049], ["O", 0.1136, 0.9329, 0.7685], ["O", 0.7282, 0.822, 0.8348], ["O", 0.5294, 0.9668, 0.713], ["Y", 0.9012, 0.8504, 0.8664], ["O", 0.4559, 0.9355, 0.7694], ["Hf", 0.6794, 0.0036, 0.8799], ["O", 0.0553, 0.0269, 0.8352], ["N", 0.1536, 0.8166, 0.6603], ["Hf", 0.3536, 0.8454, 0.6859], ["O", 0.5794, 0.5224, 0.8339], ["O", 0.2642, 0.2771, 0.8188], ["O", 0.406, 0.4217, 0.7155], ["O", 0.3102, 0.6654, 0.9637], ["O", 0.5209, 0.4079, 0.8965], ["O", 0.0064, 0.0202, 0.6574], ["Hf", 0.1598, 0.5399, 0.7399], ["O", 0.8103, 0.9935, 0.7281], ["Y", 0.3276, 0.519, 0.6807], ["Y", 0.8284, 0.3429, 0.9206], ["Y", 0.6728, 0.1553, 0.6838], ["N", 0.2382, 0.4514, 0.8534], ["Y", 0.8096, 0.2918, 0.8197], ["O", 0.4932, 0.9699, 0.9613], ["Y", 0.4715, 0.5956, 0.8727], ["N", 0.357, 0.1699, 0.9551], ["O", 0.7114, 0.6874, 0.8976], ["O", 0.1539, 0.8355, 0.9597], ["O", 0.6759, 0.067, 0.8376], ["O", 0.4956, 0.9874, 0.6566], ["Hf", 0.9802, 0.6377, 0.6752], ["O", 0.728, 0.5377, 0.7056], ["O", 0.1782, 0.6991, 0.766], ["N", 0.6683, 0.1245, 0.9103], ["Y", 0.5195, 0.3475, 0.6847], ["Hf", 0.1672, 0.0101, 0.6815], ["O", 0.6787, 0.3333, 0.7923], ["Y", 0.4912, 0.3432, 0.803], ["Hf", 0.1475, 0.2424, 0.857], ["Hf", 0.744, 0.7065, 0.6928], ["O", 0.0288, 0.4964, 0.8196], ["O", 0.253, 0.7976, 0.8394], ["Hf", 0.2267, 0.284, 0.7395], ["O", 0.6733, 0.8266, 0.9593], ["N", 0.8442, 0.6855, 0.9579], ["Hf", 0.9615, 0.9707, 0.7455], ["O", 0.0198, 0.5978, 0.7158], ["N", 0.9886, 0.0072, 0.9553], ["Y", 0.7544, 0.4564, 0.7513], ["N", 0.7408, 0.0929, 0.7766], ["O", 0.8688, 0.2359, 0.7074], ["N", 0.4876, 0.8242, 0.8837], ["N", 0.2826, 0.4785, 0.7628], ["Y", 0.1584, 0.406, 0.8044], ["O", 0.9345, 0.8107, 0.7133], ["O", 0.6657, 0.3193, 0.6569], ["Y", 0.1777, 0.0071, 0.9307], ["Hf", 0.4946, 0.586, 0.75], ["Y", 0.7207, 0.5032, 0.8675], ["Hf", 0.3079, 0.8328, 0.882], ["Y", 0.3481, 0.3516, 0.9289], ["O", 0.3461, 0.6947, 0.6552], ["Hf", 0.1966, 0.0847, 0.8005], ["O", 0.8385, 0.6844, 0.6552], ["O", 1.0, 0.8314, 0.9074], ["O", 0.8441, 0.5349, 0.908], ["Y", 0.9844, 0.1608, 0.9254], ["Y", 0.4595, 0.9563, 0.8153], ["O", 0.3356, 0.218, 0.7632], ["Hf", 0.086, 0.7758, 0.741], ["O", 0.9121, 0.6563, 0.7702], ["O", 0.8194, 0.372, 0.8631], ["N", 0.9986, 0.5023, 0.9558], ["N", 0.8767, 0.6749, 0.8348], ["Hf", 0.1829, 0.5179, 0.9345], ["N", 0.8414, 0.9834, 0.8966], ["O", 0.9821, 0.2312, 0.8342], ["Hf", 0.7389, 0.6824, 0.8056], ["N", 0.666, 0.3125, 0.9552], ["O", 0.5879, 0.2522, 0.7199], ["Y", 0.0656, 0.498, 0.8674]]}, "definitions": "The barrier for holes is the channel's valence edge less the insulator's, and that for electrons is the insulator's conduction edge less the channel's. By our own rule, the glass's valence edge passes over one filled level for every 20 anions, which in oxides usually puts it 0.2 to 0.7 eV under the highest, and with nitrogen can put it further. Its conduction edge passes over up to as many empty levels that are spread over fewer than ten atoms.", "run_times": ["r²SCAN and HSE06 on the channel's crystal (4 atoms): 11 s on 16 vCPUs (Intel Xeon).", "melt, quench and vibrations of the glass with PET-MAD, 6 runs (101 atoms): 1,711 to 2,421 s each on 4 vCPUs (AMD EPYC).", "r²SCAN relaxation of the glass in the DFT code, 6 runs (101 atoms): 161 to 929 s each on 16 vCPUs (AMD EPYC, Intel Xeon).", "levels of the glass in the DFT code, once with HSE06 and twice with dielectric-dependent PBE0, 6 runs (101 atoms): 604 to 1,437 s each on 16 vCPUs (AMD EPYC, Intel Xeon).", "melt and quench of the insulator on the channel with PET-MAD, 10 runs (282 atoms): 1,095 to 2,235 s each on 16 vCPUs (AMD EPYC, Intel Xeon).", "r²SCAN relaxation of the stack in the DFT code, 10 runs (372 atoms): 443 to 841 s each on 16 vCPUs (AMD EPYC, Intel Xeon)."]}